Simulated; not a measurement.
{"formula": "CaAlF5", "space_group": "P2_1/c", "property": "Seebeck coefficient against doping and temperature", "of": {"carriers": "holes"}, "method": {"name": "Boltzmann equation at a constant relaxation time, on r²SCAN's bands with spin–orbit coupling", "program": "The DFT code and BoltzTraP2 26.3.1", "known_error": "In our only tests with gaps over 1 eV in r²SCAN, on three oxides and TiCoSb, whose gaps reach 2.2 eV, it fell short of all 14 measured coefficients, typically by a third. Our checks add no k-points between the lines that a note describes, so a value can occasionally be off by several times what they show, above all where many bands cross near an edge, as in a supercell."}, "notes": ["Each mass is that of one parabolic band with as many holes and the same conductivity or Seebeck coefficient.", "The values without an axis are for grains of all orientations side by side. In so low a symmetry the axes are the conductivity's principal ones, which are found anew at each doping and temperature.", "While one sign of carrier conducts, the coefficient depends on how the relaxation time changes with energy, and not on its length. The second set of values has scattering in proportion to the density of states, which in doped crystals missed measurements by more, nearly always falling short, and sometimes had the wrong sign.", "Doping only moves the Fermi level in the static crystal's bands, which is crude at 10²¹ per cm³. Phonon drag and polarons are left out, and whether the crystal can be so doped or so heated isn't calculated.", "The remaining notes are on the crystal's structure and ground state.", "The gap of a halide in r²SCAN is typically 25 to 35% too narrow, by our tests."], "caution": "Some of these results are doubtful; see the notes after them.", "values": {"net_doping_per_cm3": [1e+18, 1e+19, 1e+20, 1e+21], "seebeck_coefficient_microvolt_per_K": {"300 K": [805, 606, 408, 215], "600 K": [849, 651, 452, 252], "900 K": [862, 663, 464, 264]}, "seebeck_coefficient_with_scattering_by_density_of_states_microvolt_per_K": {"300 K": [752, 554, 357, 172], "600 K": [831, 633, 435, 238], "900 K": [855, 657, 458, 259]}, "seebeck_coefficient_by_axis_microvolt_per_K": {"best conducting": {"300 K": [805, 607, 409, 214], "600 K": [846, 648, 449, 249], "900 K": [858, 660, 461, 260]}, "second": {"300 K": [795, 596, 399, 211], "600 K": [858, 659, 461, 263], "900 K": [871, 672, 474, 273]}, "third": {"300 K": [819, 620, 422, 227], "600 K": [854, 656, 457, 257], "900 K": [868, 669, 471, 270]}}, "conductivity_over_relaxation_time_1e18_per_ohm_m_s": {"300 K": [0.0019, 0.019, 0.18, 1.7], "600 K": [0.0012, 0.012, 0.12, 1.1], "900 K": [0.00087, 0.0087, 0.087, 0.84]}, "conductivity_over_relaxation_time_by_axis_1e18_per_ohm_m_s": {"best conducting": {"300 K": [0.0041, 0.041, 0.4, 3.8], "600 K": [0.0026, 0.026, 0.26, 2.5], "900 K": [0.0019, 0.019, 0.19, 1.8]}, "second": {"300 K": [0.00093, 0.0093, 0.092, 0.82], "600 K": [0.00061, 0.0061, 0.06, 0.58], "900 K": [0.00046, 0.0046, 0.046, 0.45]}, "third": {"300 K": [0.00056, 0.0056, 0.056, 0.53], "600 K": [0.00039, 0.0039, 0.039, 0.37], "900 K": [0.00029, 0.0029, 0.029, 0.28]}}, "fermi_level_below_the_valence_band_top_eV": {"300 K": [-0.19, -0.13, -0.07, 0.0], "600 K": [-0.43, -0.31, -0.19, -0.06], "900 K": [-0.68, -0.5, -0.32, -0.14]}, "conductivity_mass_in_electron_masses": {"300 K": [15, 15, 15, 16], "600 K": [24, 24, 24, 25], "900 K": [32, 32, 32, 34]}, "seebeck_mass_in_electron_masses": {"300 K": [11, 11, 11, 11], "600 K": [7.9, 7.8, 7.8, 7.5], "900 K": [5.8, 5.8, 5.7, 5.5]}, "highest_power_factor_over_relaxation_time_1e10_W_per_m_K2_s": {"300 K": 7.9, "600 K": 7.2, "900 K": 5.8}, "doping_at_that_power_factor_per_cm3": {"300 K": 1e+21, "600 K": 1e+21, "900 K": 1e+21}, "seebeck_coefficient_at_that_power_factor_microvolt_per_K": {"300 K": 215, "600 K": 252, "900 K": 264}, "gap_of_these_bands_eV": 8.22}, "structure": {"cell": {"a": 5.334, "b": 9.83, "c": 7.305, "beta": 109.8}, "sites": [["Ca", "4e", 0.0297, 0.0199, 0.2552], ["Al", "4e", 0.3952, 0.247, 0.5996], ["F", "4e", 0.1182, 0.1265, 0.5562], ["F", "4e", 0.1518, 0.1184, 0.0089], ["F", "4e", 0.3418, 0.6383, 0.3616], ["F", "4e", 0.3634, 0.212, 0.341], ["F", "4e", 0.3879, 0.6092, 0.8159]], "relaxed_in": "r²SCAN", "starting_structure": "a calculated one from the Materials Project"}, "ground_state": {"method": "r²SCAN", "program": "dft", "energy_above_hull_meV_per_atom": 7, "magnetic_order": "none"}, "notes_on_the_results": {"notes": ["The holes are so heavy that they may hop rather than move in bands, which the calculation assumes.", "The bands have a gap of 8.22 eV, against a gap of 8.22 eV without spin–orbit coupling.", "Within 0.3 eV of their top, the valence bands have maxima at Γ (one valley), at the zone-boundary point k = (0, 0.5, 0) (one valley, 0.03 eV lower), at Γ (one valley, 0.05 eV lower) and at the zone-boundary point k = (0, 0.5, 0.5) (one valley, 0.10 eV lower). Here k is in the reciprocal axes of the conventional cell. Valleys with a barrier of under 15 meV between them count as one. Where two bands cross, the interpolation can make the crossing look like a valley.", "The sums count the calculated bands' states within 1.2 eV of the band edges, with BoltzTraP2's limit on the Fermi function's argument (fd._FD_XMAX) set to 60. For the second set, our script finds the mean squared velocity at each energy in bins of 0.005 meV, on up to eight randomly shifted k-meshes.", "BoltzTraP2 interpolated the bands from 271 k-points that symmetry leaves distinct, and misses further points near the edges by about 1 meV. The crystal's lattice planes lie up to 9.8 Å apart, so each k-point near a band edge was put on a line of 12 across the zone, at right angles to those planes. As a check, the sums were repeated with lines of half as many, and with a Fourier series that is smoother from one line to the next, each time with other random shifts. That changes the given tables of Seebeck coefficients and conductivities by 4% or less, with a coefficient's size taken as at least 86 μV/K and at most 500.", "The highest power factor is sought among the dopings of 10¹⁷ to 10²¹ per cm³ that give the coefficient the carriers' own sign, and leave the Fermi level within 0.5 eV of the gap. At 300, 600 and 900 K it is still rising at one of those limits."]}, "run_times": {"this_property": ["r²SCAN+SOC single point with band energies, 3 runs (28 atoms, 36 k-points): from 21 s (bands at 5 k-points) to 69 s (bands at 71 k-points) on 16 vCPUs (AMD EPYC), summing to 2.2 min.", "r²SCAN+SOC single point with band energies (28 atoms, 36 k-points, bands at 183 k-points): 2.4 min on 16 vCPUs (Intel Xeon).", "BoltzTraP2, band interpolation and Boltzmann transport, 3 runs (28 atoms, 23 bands): from 26 s to 33 s (both of those: 271 irreducible k-points) on 4 vCPUs (Intel Xeon), summing to 90 s.", "BoltzTraP2, band interpolation and search for valleys (28 atoms, 23 bands, 94 irreducible k-points): 2 s on 4 vCPUs (AMD EPYC).", "Together these used 79 vCPU-minutes."]}}